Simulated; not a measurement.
{"series": "exchange with a surface group, as the face changes (reaction: SiH₃CH₃(g) + H* → SiH₂CH₃* + H₂(g); crystal: Ge; cover of the other sites: H; at a surface Ge atom)", "what_changes": "the face", "about": "These values are gathered from the members' own records, and the series may have further members that aren't given here. A pair of members is compared in the methods that have both. The methods disagree on it if two put it in opposite orders, each by more than any stated margin, and it's otherwise too close to tell if one is within that margin. Signs are counted likewise. A percentage is null where the mean size is within the margin. Agreement between methods doesn't show that they're right.", "quantities": [{"quantity": "the barrier from the lowest earlier minimum on the surface to the saddle, in eV", "methods_and_checks": ["Plane-wave PAW DFT on slabs in the DFT code, with no zero-point terms. A learned potential proposed the structures, r²SCAN+rVV10 converged them, and any other method is a single point on those. This sort of step hasn't been checked against measurements. Where 17 of our saddles' energies from the gas were set against experiments, mostly for small molecules on silicon and metals, r²SCAN+rVV10 was off by 0.38 eV on average (70% of their mean size), and too low in 16. On the same structures the error was 0.30 eV (55%) in rev-vdW-DF2, 0.28 eV (51%) in RPBE. RPBE has no dispersion term, so can put a state that dispersion binds, as it does a large adsorbed molecule, far too high. The methods' agreement is therefore also counted without it. A value “on a cluster” is a hybrid's on the slab, corrected to the named method on a cluster that is cut from it, and so isn't independent of that hybrid's."], "members": [{"member": "(001)-2×1", "r²SCAN+rVV10": 2.28, "CCSD(T) on a cluster": 2.65, "HSE06-D3(BJ)": 2.29, "rev-vdW-DF2": 2.14, "RPBE": 2.28, "ωB97M-V": 2.66}, {"member": "(110)", "r²SCAN+rVV10": 2.22, "CCSD(T) on a cluster": 2.57, "HSE06-D3(BJ)": 2.22, "rev-vdW-DF2": 2.13, "RPBE": 2.37, "ωB97M-V": 2.56}, {"member": "(111)", "r²SCAN+rVV10": 2.25, "CCSD(T) on a cluster": 2.6, "HSE06-D3(BJ)": 2.26, "rev-vdW-DF2": 2.15, "RPBE": 2.36, "ωB97M-V": 2.6}], "agreement": {"margin": 0.03, "all methods but CCSD(T) on a cluster and RPBE": {"on_each_member's_sign": {"agree": 3, "disagree": 0}, "on_each_pair's_order": {"agree": 0, "disagree": 0, "too_close_to_tell": 3}}, "all methods": {"on_each_member's_sign": {"agree": 3, "disagree": 0}, "on_each_pair's_order": {"agree": 0, "disagree": 2, "too_close_to_tell": 1}}, "HSE06-D3(BJ) against r²SCAN+rVV10": {"on_each_member's_sign": {"agree": 3, "disagree": 0}, "on_each_pair's_order": {"agree": 1, "disagree": 0, "too_close_to_tell": 2}, "mean_difference": 0.00667, "mean_absolute_difference_as_percent_of_the_mean_size": 0.3, "mean_absolute_difference_in_changes_between_members_as_percent_of_their_mean_size": 16.7}, "rev-vdW-DF2 against r²SCAN+rVV10": {"on_each_member's_sign": {"agree": 3, "disagree": 0}, "on_each_pair's_order": {"agree": 0, "disagree": 0, "too_close_to_tell": 3}, "mean_difference": -0.11, "mean_absolute_difference_as_percent_of_the_mean_size": 4.9, "mean_absolute_difference_in_changes_between_members_as_percent_of_their_mean_size": 83.3}, "ωB97M-V against r²SCAN+rVV10": {"on_each_member's_sign": {"agree": 3, "disagree": 0}, "on_each_pair's_order": {"agree": 1, "disagree": 0, "too_close_to_tell": 2}, "mean_difference": 0.357, "mean_absolute_difference_as_percent_of_the_mean_size": 15.9, "mean_absolute_difference_in_changes_between_members_as_percent_of_their_mean_size": 66.7}, "CCSD(T) on a cluster against r²SCAN+rVV10": {"on_each_member's_sign": {"agree": 3, "disagree": 0}, "on_each_pair's_order": {"agree": 1, "disagree": 0, "too_close_to_tell": 2}, "mean_difference": 0.357, "mean_absolute_difference_as_percent_of_the_mean_size": 15.9, "mean_absolute_difference_in_changes_between_members_as_percent_of_their_mean_size": 33.3}, "RPBE against r²SCAN+rVV10": {"on_each_member's_sign": {"agree": 3, "disagree": 0}, "on_each_pair's_order": {"agree": 0, "disagree": 1, "too_close_to_tell": 2}, "mean_difference": 0.0867, "mean_absolute_difference_as_percent_of_the_mean_size": 3.9, "mean_absolute_difference_in_changes_between_members_as_percent_of_their_mean_size": 250.0}}}, {"quantity": "the largest rise on the whole way from the reactants to the products, any desorption included, in eV", "methods_and_checks": ["Plane-wave PAW DFT on slabs in the DFT code, with no zero-point terms. A learned potential proposed the structures, r²SCAN+rVV10 converged them, and any other method is a single point on those. This sort of step hasn't been checked against measurements. Where 17 of our saddles' energies from the gas were set against experiments, mostly for small molecules on silicon and metals, r²SCAN+rVV10 was off by 0.38 eV on average (70% of their mean size), and too low in 16. On the same structures the error was 0.30 eV (55%) in rev-vdW-DF2, 0.28 eV (51%) in RPBE. RPBE has no dispersion term, so can put a state that dispersion binds, as it does a large adsorbed molecule, far too high. The methods' agreement is therefore also counted without it. A value “on a cluster” is a hybrid's on the slab, corrected to the named method on a cluster that is cut from it, and so isn't independent of that hybrid's."], "members": [{"member": "(001)-2×1", "r²SCAN+rVV10": 2.28, "CCSD(T) on a cluster": 2.65, "HSE06-D3(BJ)": 2.29, "rev-vdW-DF2": 2.14, "RPBE": 2.48, "ωB97M-V": 2.66}, {"member": "(110)", "r²SCAN+rVV10": 2.22, "CCSD(T) on a cluster": 2.57, "HSE06-D3(BJ)": 2.22, "rev-vdW-DF2": 2.13, "RPBE": 2.48, "ωB97M-V": 2.56}, {"member": "(111)", "r²SCAN+rVV10": 2.25, "CCSD(T) on a cluster": 2.6, "HSE06-D3(BJ)": 2.26, "rev-vdW-DF2": 2.15, "RPBE": 2.5, "ωB97M-V": 2.6}], "agreement": {"margin": 0.03, "all methods but CCSD(T) on a cluster and RPBE": {"on_each_member's_sign": {"agree": 3, "disagree": 0}, "on_each_pair's_order": {"agree": 0, "disagree": 0, "too_close_to_tell": 3}}, "all methods": {"on_each_member's_sign": {"agree": 3, "disagree": 0}, "on_each_pair's_order": {"agree": 0, "disagree": 0, "too_close_to_tell": 3}}, "HSE06-D3(BJ) against r²SCAN+rVV10": {"on_each_member's_sign": {"agree": 3, "disagree": 0}, "on_each_pair's_order": {"agree": 1, "disagree": 0, "too_close_to_tell": 2}, "mean_difference": 0.00667, "mean_absolute_difference_as_percent_of_the_mean_size": 0.3, "mean_absolute_difference_in_changes_between_members_as_percent_of_their_mean_size": 16.7}, "rev-vdW-DF2 against r²SCAN+rVV10": {"on_each_member's_sign": {"agree": 3, "disagree": 0}, "on_each_pair's_order": {"agree": 0, "disagree": 0, "too_close_to_tell": 3}, "mean_difference": -0.11, "mean_absolute_difference_as_percent_of_the_mean_size": 4.9, "mean_absolute_difference_in_changes_between_members_as_percent_of_their_mean_size": 83.3}, "ωB97M-V against r²SCAN+rVV10": {"on_each_member's_sign": {"agree": 3, "disagree": 0}, "on_each_pair's_order": {"agree": 1, "disagree": 0, "too_close_to_tell": 2}, "mean_difference": 0.357, "mean_absolute_difference_as_percent_of_the_mean_size": 15.9, "mean_absolute_difference_in_changes_between_members_as_percent_of_their_mean_size": 66.7}, "CCSD(T) on a cluster against r²SCAN+rVV10": {"on_each_member's_sign": {"agree": 3, "disagree": 0}, "on_each_pair's_order": {"agree": 1, "disagree": 0, "too_close_to_tell": 2}, "mean_difference": 0.357, "mean_absolute_difference_as_percent_of_the_mean_size": 15.9, "mean_absolute_difference_in_changes_between_members_as_percent_of_their_mean_size": 33.3}, "RPBE against r²SCAN+rVV10": {"on_each_member's_sign": {"agree": 3, "disagree": 0}, "on_each_pair's_order": {"agree": 0, "disagree": 0, "too_close_to_tell": 3}, "mean_difference": 0.237, "mean_absolute_difference_as_percent_of_the_mean_size": 10.5, "mean_absolute_difference_in_changes_between_members_as_percent_of_their_mean_size": 100.0}}}, {"quantity": "the saddle's energy from the gas, in eV", "methods_and_checks": ["Plane-wave PAW DFT on slabs in the DFT code, with no zero-point terms. A learned potential proposed the structures, r²SCAN+rVV10 converged them, and any other method is a single point on those. This sort of step hasn't been checked against measurements. Where 17 of our saddles' energies from the gas were set against experiments, mostly for small molecules on silicon and metals, r²SCAN+rVV10 was off by 0.38 eV on average (70% of their mean size), and too low in 16. On the same structures the error was 0.30 eV (55%) in rev-vdW-DF2, 0.28 eV (51%) in RPBE. RPBE has no dispersion term, so can put a state that dispersion binds, as it does a large adsorbed molecule, far too high. The methods' agreement is therefore also counted without it. A value “on a cluster” is a hybrid's on the slab, corrected to the named method on a cluster that is cut from it, and so isn't independent of that hybrid's."], "members": [{"member": "(001)-2×1", "r²SCAN+rVV10": 2.03, "CCSD(T) on a cluster": 2.32, "HSE06-D3(BJ)": 1.92, "rev-vdW-DF2": 1.9, "RPBE": 2.48, "ωB97M-V": 2.32}, {"member": "(110)", "r²SCAN+rVV10": 2.03, "CCSD(T) on a cluster": 2.33, "HSE06-D3(BJ)": 1.94, "rev-vdW-DF2": 1.94, "RPBE": 2.48, "ωB97M-V": 2.32}, {"member": "(111)", "r²SCAN+rVV10": 2.08, "CCSD(T) on a cluster": 2.37, "HSE06-D3(BJ)": 1.98, "rev-vdW-DF2": 1.98, "RPBE": 2.5, "ωB97M-V": 2.38}], "agreement": {"margin": 0.03, "all methods but CCSD(T) on a cluster and RPBE": {"on_each_member's_sign": {"agree": 3, "disagree": 0}, "on_each_pair's_order": {"agree": 2, "disagree": 0, "too_close_to_tell": 1}}, "all methods": {"on_each_member's_sign": {"agree": 3, "disagree": 0}, "on_each_pair's_order": {"agree": 0, "disagree": 0, "too_close_to_tell": 3}}, "HSE06-D3(BJ) against r²SCAN+rVV10": {"on_each_member's_sign": {"agree": 3, "disagree": 0}, "on_each_pair's_order": {"agree": 2, "disagree": 0, "too_close_to_tell": 1}, "mean_difference": -0.1, "mean_absolute_difference_as_percent_of_the_mean_size": 4.9, "mean_absolute_difference_in_changes_between_members_as_percent_of_their_mean_size": 40.0}, "rev-vdW-DF2 against r²SCAN+rVV10": {"on_each_member's_sign": {"agree": 3, "disagree": 0}, "on_each_pair's_order": {"agree": 2, "disagree": 0, "too_close_to_tell": 1}, "mean_difference": -0.107, "mean_absolute_difference_as_percent_of_the_mean_size": 5.2, "mean_absolute_difference_in_changes_between_members_as_percent_of_their_mean_size": 80.0}, "ωB97M-V against r²SCAN+rVV10": {"on_each_member's_sign": {"agree": 3, "disagree": 0}, "on_each_pair's_order": {"agree": 2, "disagree": 0, "too_close_to_tell": 1}, "mean_difference": 0.293, "mean_absolute_difference_as_percent_of_the_mean_size": 14.3, "mean_absolute_difference_in_changes_between_members_as_percent_of_their_mean_size": 20.0}, "CCSD(T) on a cluster against r²SCAN+rVV10": {"on_each_member's_sign": {"agree": 3, "disagree": 0}, "on_each_pair's_order": {"agree": 2, "disagree": 0, "too_close_to_tell": 1}, "mean_difference": 0.293, "mean_absolute_difference_as_percent_of_the_mean_size": 14.3, "mean_absolute_difference_in_changes_between_members_as_percent_of_their_mean_size": 20.0}, "RPBE against r²SCAN+rVV10": {"on_each_member's_sign": {"agree": 3, "disagree": 0}, "on_each_pair's_order": {"agree": 0, "disagree": 0, "too_close_to_tell": 3}, "mean_difference": 0.44, "mean_absolute_difference_as_percent_of_the_mean_size": 21.5, "mean_absolute_difference_in_changes_between_members_as_percent_of_their_mean_size": 60.0}}}, {"quantity": "the adsorption energy, in eV", "methods_and_checks": ["Plane-wave PAW DFT on slabs in the DFT code, with no zero-point terms. A learned potential proposed the structures, r²SCAN+rVV10 converged them, and any other method is a single point on those. This sort of step hasn't been checked against measurements. Where 17 of our saddles' energies from the gas were set against experiments, mostly for small molecules on silicon and metals, r²SCAN+rVV10 was off by 0.38 eV on average (70% of their mean size), and too low in 16. On the same structures the error was 0.30 eV (55%) in rev-vdW-DF2, 0.28 eV (51%) in RPBE. RPBE has no dispersion term, so can put a state that dispersion binds, as it does a large adsorbed molecule, far too high. The methods' agreement is therefore also counted without it. A value “on a cluster” is a hybrid's on the slab, corrected to the named method on a cluster that is cut from it, and so isn't independent of that hybrid's."], "members": [{"member": "(001)-2×1", "r²SCAN+rVV10": -0.25, "CCSD(T) on a cluster": -0.33, "HSE06-D3(BJ)": -0.37, "rev-vdW-DF2": -0.24, "RPBE": 0.2, "ωB97M-V": -0.34}, {"member": "(110)", "r²SCAN+rVV10": -0.19, "CCSD(T) on a cluster": -0.24, "HSE06-D3(BJ)": -0.28, "rev-vdW-DF2": -0.19, "RPBE": 0.11, "ωB97M-V": -0.24}, {"member": "(111)", "r²SCAN+rVV10": -0.17, "CCSD(T) on a cluster": -0.23, "HSE06-D3(BJ)": -0.27, "rev-vdW-DF2": -0.17, "RPBE": 0.14, "ωB97M-V": -0.22}], "agreement": {"margin": 0.03, "all methods but CCSD(T) on a cluster and RPBE": {"on_each_member's_sign": {"agree": 3, "disagree": 0}, "on_each_pair's_order": {"agree": 2, "disagree": 0, "too_close_to_tell": 1}}, "all methods": {"on_each_member's_sign": {"agree": 0, "disagree": 3}, "on_each_pair's_order": {"agree": 0, "disagree": 2, "too_close_to_tell": 1}}, "HSE06-D3(BJ) against r²SCAN+rVV10": {"on_each_member's_sign": {"agree": 3, "disagree": 0}, "on_each_pair's_order": {"agree": 2, "disagree": 0, "too_close_to_tell": 1}, "mean_difference": -0.103, "mean_absolute_difference_as_percent_of_the_mean_size": 50.8, "mean_absolute_difference_in_changes_between_members_as_percent_of_their_mean_size": 37.5}, "rev-vdW-DF2 against r²SCAN+rVV10": {"on_each_member's_sign": {"agree": 3, "disagree": 0}, "on_each_pair's_order": {"agree": 2, "disagree": 0, "too_close_to_tell": 1}, "mean_difference": 0.00333, "mean_absolute_difference_as_percent_of_the_mean_size": 1.6, "mean_absolute_difference_in_changes_between_members_as_percent_of_their_mean_size": 12.5}, "ωB97M-V against r²SCAN+rVV10": {"on_each_member's_sign": {"agree": 3, "disagree": 0}, "on_each_pair's_order": {"agree": 2, "disagree": 0, "too_close_to_tell": 1}, "mean_difference": -0.0633, "mean_absolute_difference_as_percent_of_the_mean_size": 31.1, "mean_absolute_difference_in_changes_between_members_as_percent_of_their_mean_size": 50.0}, "CCSD(T) on a cluster against r²SCAN+rVV10": {"on_each_member's_sign": {"agree": 3, "disagree": 0}, "on_each_pair's_order": {"agree": 2, "disagree": 0, "too_close_to_tell": 1}, "mean_difference": -0.0633, "mean_absolute_difference_as_percent_of_the_mean_size": 31.1, "mean_absolute_difference_in_changes_between_members_as_percent_of_their_mean_size": 37.5}, "RPBE against r²SCAN+rVV10": {"on_each_member's_sign": {"agree": 0, "disagree": 3}, "on_each_pair's_order": {"agree": 0, "disagree": 2, "too_close_to_tell": 1}, "mean_difference": 0.353, "mean_absolute_difference_as_percent_of_the_mean_size": 173.8, "mean_absolute_difference_in_changes_between_members_as_percent_of_their_mean_size": 187.5}}}, {"quantity": "the reaction energy, in eV", "methods_and_checks": ["Plane-wave PAW DFT on slabs in the DFT code, with no zero-point terms. A learned potential proposed the structures, r²SCAN+rVV10 converged them, and any other method is a single point on those. This sort of step hasn't been checked against measurements. Where 17 of our saddles' energies from the gas were set against experiments, mostly for small molecules on silicon and metals, r²SCAN+rVV10 was off by 0.38 eV on average (70% of their mean size), and too low in 16. On the same structures the error was 0.30 eV (55%) in rev-vdW-DF2, 0.28 eV (51%) in RPBE. RPBE has no dispersion term, so can put a state that dispersion binds, as it does a large adsorbed molecule, far too high. The methods' agreement is therefore also counted without it. A value “on a cluster” is a hybrid's on the slab, corrected to the named method on a cluster that is cut from it, and so isn't independent of that hybrid's."], "members": [{"member": "(001)-2×1", "r²SCAN+rVV10": -0.34, "CCSD(T) on a cluster": -0.34, "HSE06-D3(BJ)": -0.45, "rev-vdW-DF2": -0.37, "RPBE": -0.04, "ωB97M-V": -0.29}, {"member": "(110)", "r²SCAN+rVV10": -0.28, "CCSD(T) on a cluster": -0.3, "HSE06-D3(BJ)": -0.4, "rev-vdW-DF2": -0.31, "RPBE": 0.1, "ωB97M-V": -0.25}, {"member": "(111)", "r²SCAN+rVV10": -0.34, "CCSD(T) on a cluster": -0.36, "HSE06-D3(BJ)": -0.48, "rev-vdW-DF2": -0.38, "RPBE": 0.0, "ωB97M-V": -0.31}], "agreement": {"margin": 0.03, "all methods but CCSD(T) on a cluster and RPBE": {"on_each_member's_sign": {"agree": 3, "disagree": 0}, "on_each_pair's_order": {"agree": 2, "disagree": 0, "too_close_to_tell": 1}}, "all methods": {"on_each_member's_sign": {"agree": 1, "disagree": 1, "too_close_to_tell": 1}, "on_each_pair's_order": {"agree": 2, "disagree": 0, "too_close_to_tell": 1}}, "HSE06-D3(BJ) against r²SCAN+rVV10": {"on_each_member's_sign": {"agree": 3, "disagree": 0}, "on_each_pair's_order": {"agree": 2, "disagree": 0, "too_close_to_tell": 1}, "mean_difference": -0.123, "mean_absolute_difference_as_percent_of_the_mean_size": 38.5, "mean_absolute_difference_in_changes_between_members_as_percent_of_their_mean_size": 50.0}, "rev-vdW-DF2 against r²SCAN+rVV10": {"on_each_member's_sign": {"agree": 3, "disagree": 0}, "on_each_pair's_order": {"agree": 2, "disagree": 0, "too_close_to_tell": 1}, "mean_difference": -0.0333, "mean_absolute_difference_as_percent_of_the_mean_size": 10.4, "mean_absolute_difference_in_changes_between_members_as_percent_of_their_mean_size": 16.7}, "ωB97M-V against r²SCAN+rVV10": {"on_each_member's_sign": {"agree": 3, "disagree": 0}, "on_each_pair's_order": {"agree": 2, "disagree": 0, "too_close_to_tell": 1}, "mean_difference": 0.0367, "mean_absolute_difference_as_percent_of_the_mean_size": 11.5, "mean_absolute_difference_in_changes_between_members_as_percent_of_their_mean_size": 33.3}, "CCSD(T) on a cluster against r²SCAN+rVV10": {"on_each_member's_sign": {"agree": 3, "disagree": 0}, "on_each_pair's_order": {"agree": 2, "disagree": 0, "too_close_to_tell": 1}, "mean_difference": -0.0133, "mean_absolute_difference_as_percent_of_the_mean_size": 4.2, "mean_absolute_difference_in_changes_between_members_as_percent_of_their_mean_size": 33.3}, "RPBE against r²SCAN+rVV10": {"on_each_member's_sign": {"agree": 1, "disagree": 1, "too_close_to_tell": 1}, "on_each_pair's_order": {"agree": 2, "disagree": 0, "too_close_to_tell": 1}, "mean_difference": 0.34, "mean_absolute_difference_as_percent_of_the_mean_size": 106.2, "mean_absolute_difference_in_changes_between_members_as_percent_of_their_mean_size": 133.3}}}]}